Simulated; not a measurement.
{"formula": "BaS", "space_group": "Fm-3m", "property": "the elastic constants, and the bulk, shear and Young's moduli", "method": {"name": "small strains, starting from the crystal as relaxed in revTPSS", "program": "VASP 6.6.1", "run_in": "revTPSS", "as_run": ["VASP strained the relaxed crystal, in revTPSS."], "in_general": "The cell is strained slightly along each independent direction, its atoms are relaxed, and the elastic constants are read from the stresses, in the ground state's own method and magnetic order. The moduli are Hill's means for a dense polycrystal at 0 K. They say how a perfect crystal gives at first, and nothing of when it yields or breaks. Our DFT code, VASP or ABINIT gives the forces and stresses, and our own scripts fit the constants to them. Outside our DFT code they also relax the atoms, and they correct VASP's stress for its cutoff."}, "notes": ["VASP strained the relaxed crystal, in revTPSS."], "values": {"bulk_modulus_in_GPa": 43, "shear_modulus_in_GPa": 25, "Young's_modulus_in_GPa": 63}, "structure": {"cell": {"a": 6.417}, "sites": [["Ba", "4a", 0, 0, 0], ["S", "4b", 0.5, 0.5, 0.5]], "relaxed_in": "revTPSS", "starting_structure": "a measured one from the Crystallography Open Database"}, "notes_on_the_results": {"notes": ["Elastic constants in GPa (atoms relaxed under strains of about 1%): C₁₁ = 97.2, C₁₂ = 16.3, C₄₄ = 18.0.", "A polycrystal, by Hill's mean: bulk modulus 43.3 GPa, shear modulus 25.1 GPa, Young's modulus 63.0 GPa, Poisson's ratio 0.26."]}, "run_times": {"this_calculation": ["The learned potential PET-OMat, finite-difference Hessian to precondition DFT's relaxation, 2 runs (2 atoms): 1 s each on 4 vCPUs (AMD EPYC).", "VASP, revTPSS relaxation in a fixed cell for the elastic constants, 2 runs (2 atoms, 7×7×7 k-mesh, 1 step): 48 s each on 4 vCPUs (AMD EPYC).", "Together these used 6.5 vCPU-minutes."]}}